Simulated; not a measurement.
{"formula": "Y8NiAg2", "space_group": "C2/m", "property": "relaxed structure and formation energy", "method": {"name": "r²SCAN", "program": "dft", "known_error": "On magnetic metals in our tests, it missed measured formation enthalpies by 0.08 eV per atom and volumes by 2% on average. Its competing phases and elements may have used any of our builds. Put on one zero, their energies agreed within 0.13 meV per atom in nine of ten, but about one magnetic run in fifty ended in another state."}, "notes": ["A learned potential took the relaxation's first steps, and DFT finished it. No distortion of lower symmetry was looked for, except any that an order of spins or orbitals brings, so the crystal may be unstable against one.", "The hull is built from a list of measured and predicted phases of these elements, in the same method. Most of those were relaxed by a learned potential and then loosely by DFT, which in a few left the potential's cell as it was.", "In our tests the cohesive energies of 22 transition metals missed by 0.4 eV per atom on average, and a compound carries its elements' errors in proportion.", "The states at the Fermi level are averaged over about 0.1 eV.", "A label such as Y1 counts that element's sites, in the structure's order.", "The formation energy is relative to hcp Y (ferromagnetic in r²SCAN, unlike the real metal; the moments lower that metal by about 40 meV per Y atom), ferromagnetic fcc Ni and fcc Ag.", "Our list of phases has no other structure of this formula, so none was compared.", "r²SCAN can give a metal moments that are too large, or that the real one lacks, and can choose the wrong order."], "values": {"formation_energy_eV_per_atom": -0.143, "energy_above_hull_meV_per_atom": 54, "cohesive_energy_eV_per_atom": 4.08, "band_gap_eV": 0.0, "states_at_fermi_level_per_eV_per_atom": 0.8, "unenhanced_sommerfeld_coefficient_mJ_per_K2_per_mol_of_atoms": 1.88, "density_g_per_cm3": 5.49, "volume_Å3_per_atom": 27.12, "magnetic_order": "antiferromagnetic", "kind_of_order_is_decided_in_this_method": true, "net_moment_μB_per_formula_unit": 0.0, "dimensions_of_bonding": 3, "is_polar": false, "nearest_neighbours_Å": {"Y–Ag": 2.87, "Y–Ni": 2.88}, "neighbours": {"Y1": "1 Ni at 2.91 Å, 2 Ag at 3.40 Å and 8 Y at 3.40 to 3.72 Å", "Y2": "1 Ni at 2.88 Å, 3 Ag (1 at 2.90 and 2 at 3.21 Å) and 7 Y at 3.44 to 3.72 Å", "Y3": "3 Ag (1 at 2.87 and 2 at 3.35 Å) and 8 Y at 3.44 to 3.69 Å", "Y4": "1 Ag at 2.91 Å, 2 Ni at 3.09 Å and 10 Y at 3.30 to 3.94 Å", "Ni": "8 Y (2 at 2.88, 2 at 2.91 and 4 at 3.09 Å) [cube]", "Ag": "9 Y at 2.87 to 3.40 Å"}, "lowest_mixture_of_other_formulas": [{"formula": "Y4NiAg", "space_group": "F-43m", "share_of_atoms": 0.545, "formation_energy_eV_per_atom": -0.25, "structure_is_from": "Alexandria"}, {"formula": "Y2Ag", "space_group": "Pnma", "share_of_atoms": 0.273, "formation_energy_eV_per_atom": -0.221, "structure_is_by_analogy": true}, {"formula": "Y", "share_of_atoms": 0.182}], "energy_above_that_mixture_meV_per_atom": 54}, "structure": {"cell": {"a": 17.567, "b": 5.224, "c": 6.8, "beta": 107.06}, "sites": [["Y", "4i", 0.0887, 0, 0.4349], ["Y", "4i", 0.1602, 0, 0.9705], ["Y", "4i", 0.2993, 0, 0.6857], ["Y", "4i", 0.4711, 0, 0.2098], ["Ni", "2a", 0, 0, 0], ["Ag", "4i", 0.3152, 0, 0.2771]], "relaxed_in": "r²SCAN", "before_relaxation": {"source": "a calculated one from the Alexandria database", "space_group": "C2/m", "cell": {"a": 17.544, "b": 5.229, "c": 6.814, "beta": 106.67}, "sites": [["Y", "4i", 0.0892, 0, 0.4344], ["Y", "4i", 0.1579, 0, 0.9693], ["Y", "4i", 0.2984, 0, 0.687], ["Y", "4i", 0.4725, 0, 0.2124], ["Ni", "2a", 0, 0, 0], ["Ag", "4i", 0.3144, 0, 0.2753]]}}, "run_times": {"relaxation_and_ground_state": ["The learned potential PET-OMat, first guess at the structure, which DFT may not use (11 atoms): 8 s on 4 vCPUs (Intel Xeon).", "r²SCAN single point, 2 runs (11 atoms): 20 s (120 k-points, light settings) and 23 s (36 k-points, spin-polarised) on 4 vCPUs (AMD EPYC).", "r²SCAN single point, 9 runs (spin-polarised): from 16 s (11 atoms, 128 k-points, light settings) to 1.9 min (22 atoms, 160 k-points) on 16 vCPUs (AMD EPYC), summing to 7.3 min.", "r²SCAN relaxation (11 atoms, 144 k-points, spin-polarised, 5 steps): 36 s on 16 vCPUs (AMD EPYC).", "r²SCAN single point with band energies (22 atoms, 160 k-points, bands at 128 k-points, spin-polarised): 2.2 min on 16 vCPUs (AMD EPYC).", "Together these used 2.7 vCPU-hours."]}}